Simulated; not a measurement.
{"material": "amorphous Ba₂Sc₂O₅ on GaN", "family": "amorphous insulators on GaN and silicon carbide", "design": {"channel": "GaN", "host": "Ba", "guest": "Sc", "share": 0.5, "nitrogen": 0}, "what": "band alignment of amorphous Ba₂Sc₂O₅ on GaN(0001)", "method": "The line-up is the mean of 10 stacks in r²SCAN, and the insulator's edges are the median of 6 vibrating cells in dielectric-dependent PBE0. All were quenched with the learned potential PET-MAD. The channel's edges are HSE06's, with spin–orbit coupling. The code is our DFT code, but for the channel's lattice and spin–orbit shift and the permittivity, which are VASP's. The interfaces are abrupt, with no interlayer. A stack has a gap if r²SCAN gives it over 0.3 eV at its one k-point. The others are averaged in, and the barriers are unsound if they are the majority. VASP is version 6.6.1, in our patched build r9 for the channel, and our patched build r10 for the permittivity. Stacks and cells of the glass are tested by their structures, with limits of our own, and those that fail are left out of the means. A stack fails if no chain of bonds leads through its insulator, if it holds a molecule of N₂, or if it partly crystallised. A cell of the glass fails for either of the last two reasons, and also counts as partly crystallised if neighbouring cations' bond-order vectors q₆ overlap by over 0.5 on average. One with a bond between two anions is also run in r²SCAN on 2×2×2 k-points, and fails unless it has a gap of at least 0.5 eV there. Any that fail several tests are counted under only one. The method's own check against measurements was made without these tests. In 1 of the 6 cells of the glass that count, the relaxation stopped with a force of over 0.1 eV/Å left. The largest is 0.17 eV/Å. PET-MAD gives forces in two ways, as the gradient of its energy and by a quicker direct prediction, which needn't agree with it. The glass alone was quenched with the gradient. The stacks, and the glasses in the method's own check against measurements, were quenched with the direct forces. On average, the middles of the stacks' films are 82% as dense as the glass. The optical permittivity is from r²SCAN in VASP.", "check_against_measurements": {"summary": "Barriers for holes were compared with 18 photoemission values from three groups, mostly of simple oxides on GaN. A change of insulator within one group's values was 0.63 eV off, against 1.03 eV for predicting no change, but among the metal oxides alone it was hardly better than predicting no change. Barriers for electrons failed the same check (1.6 eV off, no better than no change), and oxynitrides, the interface's own dipole and the other properties are unchecked.", "properties": {"barrier for holes": {"bar": "missed, with an error in a change of 0.63 eV, where 0.5 was allowed and predicting no change gives 1.03", "least_change_taken_as_resolved": "0.65 eV"}}, "failed": {"barrier for electrons": "an error in a change of 1.63 eV, against a bar of 0.50 and 1.60 for predicting no change"}}, "known_limit": "Against 12 measured cases on GaN and SiC, ten of this method's conduction edges were within about 0.8 eV, as often high as low. MgO's was about 3 eV too low, and that of an oxide of Al and Ti 1.5 eV too high. So a change in the barrier for electrons between insulators was no better than predicting none.", "caveats": ["By our own rule, a cell is partly crystallised if its cations' strongest Bragg peak is over half a perfect crystal's. Glassy ones have 0.15 to 0.4 of it, and some lie between.", "The hybrid's gaps of these glasses can miss those of real films by about 2 eV either way. Silica's is 9.9 eV against a measured 8.9 (Afanas'ev and Stesmans, 2000), and MgO's barriers on GaN are 2.3 eV for holes and 0.1 for electrons, against a measured 1.2 and 2.8 (Supardan and colleagues, 2019)."], "percent_of_stacks_with_a_gap": 100.0, "channel_gap_ev": 3.154, "values": {"electron_barrier_ev": 1.637, "hole_barrier_ev": 0.261, "insulator_gap_ev": 5.052, "density_g_cm3": 4.424, "optical_permittivity": 3.556}, "standard_errors_of_sampling": {"electron_barrier_ev": 0.163, "hole_barrier_ev": 0.093, "insulator_gap_ev": 0.124, "density_g_cm3": 0.077, "optical_permittivity": 0.06}, "tests_of_the_structures": {"stacks": {"calculated": 10, "passed": 10}, "cells_of_the_glass": {"calculated": 6, "passed": 6}}, "definitions": "The barrier for holes is the channel's valence edge less the insulator's, and that for electrons is the insulator's conduction edge less the channel's. By our own rule, the glass's valence edge passes over one filled level for every 20 anions, which in oxides usually puts it 0.2 to 0.7 eV under the highest, and with nitrogen can put it further. Its conduction edge passes over up to as many empty levels that are spread over fewer than ten atoms.", "run_times": ["r²SCAN and HSE06 on the channel's crystal in our DFT code (4 atoms): 11 s on 16 vCPUs (Intel Xeon).", "melt and quench of the insulator on the channel with PET-MAD, 10 runs (276 atoms): 1,016 to 2,863 s each on 16 vCPUs (AMD EPYC, Intel Xeon).", "r²SCAN relaxation of the stack in our DFT code, 10 runs (366 atoms): 542 to 1,693 s each on 16 vCPUs (Intel Xeon).", "melt, quench and vibrations of the glass with PET-MAD, on its energy's gradient, 6 runs (99 atoms): 3,218 to 3,469 s each on 4 vCPUs (AMD EPYC).", "r²SCAN relaxation of the glass in our DFT code, 6 runs (99 atoms): 123 to 470 s each on 16 vCPUs (AMD EPYC, Intel Xeon).", "levels of the glass in our DFT code, once with HSE06 and twice with dielectric-dependent PBE0, 6 runs (99 atoms): 305 to 366 s each on 16 vCPUs (AMD EPYC)."]}